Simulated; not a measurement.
{"molecule": "VOBr2", "what": "How dibromooxovanadium ionises, takes up an electron and breaks into ions, in the gas", "formula": "Br2OV", "about": "Each species is calculated as one molecule in vacuum, in its lowest form found. Molecules are chosen to fill series, and some have never been made.", "series": ["The ions of MOBr2, in the gas", "The ions of V(O)X2, in the gas", "The ions of VOBrₙ, in the gas", "Ions by the loss of O from MOBr2, in the gas", "Ions by the loss of O from V(O)X2, in the gas", "Ions by the loss of O from VOBrₙ, in the gas", "Ions by the loss of Br from MOBr2, in the gas", "Ions by the loss of X from V(O)X2, in the gas", "Ions by the loss of Br from VOBrₙ, in the gas"], "method": {"program": "PySCF 2.15.1, with density fitting. Our own code converges most of its orbitals, by direct minimisation, moves the atoms, and does some of its sums in a faster order.", "structures": "Relaxed in ωB97X-D3(BJ) and def2-TZVP (def2-SVP on C and H past 12 atoms), with core potentials beyond Kr, and with diffuse s and p functions for an anion. Differences of its forces gave the harmonic vibrations. Hirshfeld's charges and spins rest on spherical, spin-restricted Hartree–Fock atoms in their ground configurations, with fractional fillings.", "search": "A neutral's shapes, conformers and spins were searched with the learned potential OrbMol-v2, and then with DFT. Each ion was relaxed in its likely spins, first in def2-SVP, from the neutral's structure, from forms that the potential proposed and, with up to 8 atoms, from stretched and bent ones. It's the lowest form that any start reached, even if its bonds changed. Other isomers weren't searched for, and may lie lower.", "energies": "Differences of single points on those structures, with all electrons and scalar relativity (X2C), in x2c-TZVPPall with diffuse s, p and d functions (on H, x2c-TZVPall with a diffuse s). Each electronic state is the lowest found in ωB97X-D3(BJ), and the other methods start from it. Open shells are unrestricted, and so is a singlet where that was found to lower it. The main method is ωB97M-V, whose VV10 term is added after convergence, and B2GP-PLYP is a double hybrid. Each species has the spin that is lowest in ωB97M-V, unless all three other functionals put another lower. PBE0, and r²SCAN more so, tend to spread a hole or an extra electron too widely, which makes such ions too stable. An anion counts only if it holds its electron, in ωB97M-V and at its own structure, since the energy of one that doesn't depends on the basis.", "CCSD(T)": "On BHandHLYP's determinant of the same state, in x2c-QZVPPall with diffuse s to f functions (on H, x2c-TZVPPall with diffuse s and p). The empty orbitals are cut to the natural ones with fillings over about 10⁻⁴, and MP2 adds the rest. The valence is correlated, with the outer core of groups 1 to 12 and the filled d shell of groups 13 and 14. It isn't extrapolated to a complete basis.", "shared_terms": "Every method's value includes the same spin–orbit shift, from two-component X2C with Boettger's screening, in a split-valence basis, with 30% exact and 70% non-collinear Slater exchange, whose spin part is scaled where a transition metal's spin would otherwise change. In tests that scaling itself lowered a state by up to 0.14 eV (2% of an ionisation energy), and which states had it isn't recorded. The shift can also miss much of a degenerate level's lowering, which matters most in small radicals of heavy metals. Adiabatic values and thresholds are for 0 K, with the same unscaled zero-point energies. Vertical ones have none. An affinity is positive where the anion lies below the neutral.", "neutrals_whose_search_was_refined_in_PBE0-D3(BJ)_in_dft": ["VOBr2", "VBr2"]}, "checks_against_measurements": ["On 24 measured vertical ionisation energies of transition metals' compounds (d⁰ and d¹⁰ halides and oxides, metallocenes and two carbonyls), ωB97M-V is off by a mean of 0.22 eV (2.3%), which passes the limit of 5% that was set beforehand, as do its trends. It had no case like this one, so this counts as unchecked.", "On 23 measured adiabatic ionisation energies of transition metals' compounds (small oxides, carbonyls, Cp compounds and three monofluorides), ωB97M-V is off by a mean of 0.22 eV (2.9%), which passes the limit of 5% that was set beforehand, as do its trends. It had no case like this one, so this counts as unchecked.", "On 36 measured adiabatic electron affinities of transition metals' compounds (mostly oxides and carbonyls, with only two halides), ωB97M-V is off by a mean of 0.20 eV (9.8%), which passes the limit of 12% that was set beforehand, as do its trends. It had no case like this one, so this counts as unchecked.", "On 14 measured vertical detachment energies (two thirds of them of metal halides' closed-shell anions), ωB97M-V is off by a mean of 0.13 eV (2.7%), but that is too few to judge. It gave no value for 1 more. Its mean signed error is -2.0%, and its largest is 0.22 eV. Its differences between related molecules are 17% off, and 5 of the 5 that are clearly not zero have the right sign. The other methods' mean errors are PBE0-D3(BJ) 11.1% on 14, r²SCAN-D4 15.0% on 14, B2GP-PLYP-D3(BJ) 5.4% on 14, CCSD(T) 1.2% on 14.", "On 16 measured thresholds of dissociative ionisation (of halomethanes, three hydrides and three carbonyls), ωB97M-V is off by a mean of 0.25 eV (2.1%), which passes the limit of 3% that was set beforehand, as do its trends. It had no case like this one, so this counts as unchecked.", "Vertical affinities and the other thresholds have no check of their own."], "check_of_the_search": "120 of these molecules, of up to 25 atoms, were drawn at random and calculated again from other starts, with twice the search. Of 63 main-group ones, 59 kept their ionisation energies and adiabatic affinity within 0.05 eV (about 0.5% of an ionisation energy), and in 1 a value changed by over 0.2 eV or only one search found the ion. Of 57 with a transition metal, 54 kept their ionisation energies and adiabatic affinity within 0.05 eV (about 0.5% of an ionisation energy), and in none a value changed by over 0.2 eV or only one search found the ion.", "check_in_a_second_code": "Psi4 1.11 repeated ωB97M-V's single points for 56 small molecules drawn at random, from its own first guess and with no search for the electronic state. Of 99 adiabatic ionisation energies and affinities, 88 agree within 0.02 eV (about 0.2% of an ionisation energy, or 1% of an affinity), and 9 differ by over 0.1 eV. In 8 of those Psi4's total energies are the higher, as they would be if it stopped in a higher state. The median difference is 0.3 meV. ", "doubts": ["Some of these results are doubtful; see the notes after them."], "ionisation": {"vertical_ionisation_energy": {"eV": {"ωB97M-V": 10.22, "PBE0-D3(BJ)": 9.96, "r²SCAN-D4": 9.52, "B2GP-PLYP-D3(BJ)": 8.9, "CCSD(T)": 9.59}, "agreement": "They agree on its sign, and span 1.32 eV (13% of ωB97M-V's).", "of_which_eV": {"spin–orbit": -0.02}}, "adiabatic_ionisation_energy": {"eV": {"ωB97M-V": 9.87, "PBE0-D3(BJ)": 9.65, "r²SCAN-D4": 9.27, "B2GP-PLYP-D3(BJ)": 8.79, "CCSD(T)": 9.34}, "agreement": "They agree on its sign, and span 1.08 eV (11% of ωB97M-V's).", "of_which_eV": {"zero-point": 0.02, "spin–orbit": -0.01}}, "the_ion's_relaxation_from_the_neutral's_structure_in_ωB97M-V_eV": -0.38, "the_orbital_that_is_emptied_in_ωB97M-V": {"percent_on": {"V 3d": 78, "Br 4p": 9, "V 4s": 8}, "rms_radius_Å": 1.2, "without_that_electron_it_is_a": "singlet"}}, "attachment": {"vertical_electron_affinity": {"eV": {"ωB97M-V": 2.81, "PBE0-D3(BJ)": 2.69, "r²SCAN-D4": 2.37, "B2GP-PLYP-D3(BJ)": 2.33, "CCSD(T)": 2.51}, "agreement": "They agree on its sign, and span 0.48 eV (17% of ωB97M-V's).", "of_which_eV": {"spin–orbit": -0.01}}, "adiabatic_electron_affinity": {"eV": {"ωB97M-V": 3.14, "PBE0-D3(BJ)": 3.0, "r²SCAN-D4": 2.68, "B2GP-PLYP-D3(BJ)": 2.68, "CCSD(T)": 2.85}, "agreement": "They agree on its sign, and span 0.46 eV (15% of ωB97M-V's).", "of_which_eV": {"zero-point": 0.02, "spin–orbit": -0.01}}, "anion's_vertical_detachment_energy": {"eV": {"ωB97M-V": 3.49, "PBE0-D3(BJ)": 3.32, "r²SCAN-D4": 2.95, "B2GP-PLYP-D3(BJ)": 3.0, "CCSD(T)": 3.13}, "agreement": "They agree on its sign, and span 0.54 eV (15% of ωB97M-V's).", "of_which_eV": {"spin–orbit": -0.01}}, "the_ion's_relaxation_from_the_neutral's_structure_in_ωB97M-V_eV": -0.32, "the_extra_electron's_orbital_in_the_relaxed_anion_in_ωB97M-V": {"percent_on": {"V 3d": 85, "Br 4p": 13}, "rms_radius_Å": 1.3, "without_that_electron_it_is_a": "doublet"}}, "breaking": {"a_threshold_is": "The least energy that an electron has to bring, for two parts at rest in their lowest forms. An ion can appear later than that, since no barrier or rate of breaking is calculated, and attachment happens only at the molecule's resonances, which aren't calculated either. A negative threshold means that the step gives out energy. To break a bond into neutrals or an ion pair, an electron usually has to excite the molecule first, which can take several eV more than the energy given. Only the breaks that are listed were calculated, and another, such as one within a ligand or the loss of H2 or HX, may need less.", "breaks": [{"parts": [{"species": "VBr2", "name": "vanadium dibromide", "spins": {"VBr2": "quartet", "VBr2⁺": "triplet", "VBr2⁻": "quintet"}, "in_ωB97M-V_eV": {"adiabatic ionisation energy": 9.02, "adiabatic electron affinity": 1.78}}, {"species": "O", "name": "oxygen atom", "spins": {"O": "triplet", "O⁺": "quartet", "O⁻": "doublet"}, "in_ωB97M-V_eV": {"adiabatic ionisation energy": 13.79, "adiabatic electron affinity": 1.47}}], "thresholds": [{"bond dissociation energy at 0 K": "VOBr2 → VBr2 + O", "eV": {"ωB97M-V": 5.44, "PBE0-D3(BJ)": 5.5, "r²SCAN-D4": 6.23, "B2GP-PLYP-D3(BJ)": 6.2, "CCSD(T)": 6.08}, "agreement": "They agree on its sign, and span 0.79 eV (15% of ωB97M-V's).", "of_which_eV": {"zero-point": -0.1, "spin–orbit": 0.0}}, {"dissociative ionisation": "e⁻ + VOBr2 → VBr2⁺ + O + 2 e⁻", "eV": {"ωB97M-V": 14.46, "PBE0-D3(BJ)": 14.34, "r²SCAN-D4": 14.8, "B2GP-PLYP-D3(BJ)": 15.03, "CCSD(T)": 14.93}, "agreement": "They agree on its sign, and span 0.69 eV (5% of ωB97M-V's).", "of_which_eV": {"zero-point": -0.08, "spin–orbit": -0.01}, "dissociation_energy_of_VOBr2⁺_into_these_in_ωB97M-V_eV": 4.59}, {"dissociative ionisation": "e⁻ + VOBr2 → VBr2 + O⁺ + 2 e⁻", "eV": {"ωB97M-V": 19.23, "PBE0-D3(BJ)": 19.33, "r²SCAN-D4": 19.92, "B2GP-PLYP-D3(BJ)": 19.85, "CCSD(T)": 19.58}, "agreement": "They agree on its sign, and span 0.69 eV (4% of ωB97M-V's).", "of_which_eV": {"zero-point": -0.1, "spin–orbit": 0.0}, "dissociation_energy_of_VOBr2⁺_into_these_in_ωB97M-V_eV": 9.36}, {"dissociative attachment": "e⁻ + VOBr2 → VBr2⁻ + O", "eV": {"ωB97M-V": 3.66, "PBE0-D3(BJ)": 3.68, "r²SCAN-D4": 4.48, "B2GP-PLYP-D3(BJ)": 4.45, "CCSD(T)": 4.43}, "agreement": "They agree on its sign, and span 0.82 eV (22% of ωB97M-V's).", "of_which_eV": {"zero-point": -0.1, "spin–orbit": -0.02}, "dissociation_energy_of_VOBr2⁻_into_these_in_ωB97M-V_eV": 6.8}, {"dissociative attachment": "e⁻ + VOBr2 → VBr2 + O⁻", "eV": {"ωB97M-V": 3.97, "PBE0-D3(BJ)": 4.14, "r²SCAN-D4": 4.74, "B2GP-PLYP-D3(BJ)": 4.83, "CCSD(T)": 4.68}, "agreement": "They agree on its sign, and span 0.86 eV (22% of ωB97M-V's).", "of_which_eV": {"zero-point": -0.1, "spin–orbit": 0.0}, "dissociation_energy_of_VOBr2⁻_into_these_in_ωB97M-V_eV": 7.12}, {"ion pair": "e⁻ + VOBr2 → VBr2⁺ + O⁻ + e⁻", "eV": {"ωB97M-V": 12.99, "PBE0-D3(BJ)": 12.97, "r²SCAN-D4": 13.31, "B2GP-PLYP-D3(BJ)": 13.66, "CCSD(T)": 13.54}, "agreement": "They agree on its sign, and span 0.69 eV (5% of ωB97M-V's).", "of_which_eV": {"zero-point": -0.08, "spin–orbit": -0.01}}]}, {"parts": [{"species": "VOBr", "name": "bromooxovanadium", "spins": {"VOBr": "triplet", "VOBr⁺": "doublet", "VOBr⁻": "quartet"}, "in_ωB97M-V_eV": {"adiabatic ionisation energy": 8.84, "adiabatic electron affinity": 1.74}}, {"species": "Br", "name": "bromine atom", "spins": {"Br": "doublet", "Br⁺": "triplet", "Br⁻": "singlet"}, "in_ωB97M-V_eV": {"adiabatic ionisation energy": 11.71, "adiabatic electron affinity": 3.23}}], "thresholds": [{"bond dissociation energy at 0 K": "VOBr2 → VOBr + Br", "eV": {"ωB97M-V": 3.13, "PBE0-D3(BJ)": 3.36, "r²SCAN-D4": 3.89, "B2GP-PLYP-D3(BJ)": 3.66, "CCSD(T)": 3.57}, "agreement": "They agree on its sign, and span 0.76 eV (24% of ωB97M-V's).", "of_which_eV": {"zero-point": -0.05, "spin–orbit": -0.15}}, {"dissociative ionisation": "e⁻ + VOBr2 → VOBr⁺ + Br + 2 e⁻", "eV": {"ωB97M-V": 11.97, "PBE0-D3(BJ)": 12.08, "r²SCAN-D4": 12.2, "B2GP-PLYP-D3(BJ)": 12.06, "CCSD(T)": 12.17}, "agreement": "They agree on its sign, and span 0.23 eV (2% of ωB97M-V's).", "of_which_eV": {"zero-point": -0.03, "spin–orbit": -0.15}, "dissociation_energy_of_VOBr2⁺_into_these_in_ωB97M-V_eV": 2.1}, {"dissociative ionisation": "e⁻ + VOBr2 → VOBr + Br⁺ + 2 e⁻", "eV": {"ωB97M-V": 14.84, "PBE0-D3(BJ)": 15.11, "r²SCAN-D4": 15.7, "B2GP-PLYP-D3(BJ)": 15.33, "CCSD(T)": 15.24}, "agreement": "They agree on its sign, and span 0.86 eV (6% of ωB97M-V's).", "of_which_eV": {"zero-point": -0.05, "spin–orbit": -0.2}, "dissociation_energy_of_VOBr2⁺_into_these_in_ωB97M-V_eV": 4.97}, {"dissociative attachment": "e⁻ + VOBr2 → VOBr⁻ + Br", "eV": {"ωB97M-V": 1.39, "PBE0-D3(BJ)": 1.49, "r²SCAN-D4": 1.88, "B2GP-PLYP-D3(BJ)": 1.97, "CCSD(T)": 1.77}, "agreement": "They agree on its sign, and span 0.58 eV (42% of ωB97M-V's).", "of_which_eV": {"zero-point": -0.06, "spin–orbit": -0.15}, "dissociation_energy_of_VOBr2⁻_into_these_in_ωB97M-V_eV": 4.53}, {"dissociative attachment": "e⁻ + VOBr2 → VOBr + Br⁻", "eV": {"ωB97M-V": -0.1, "PBE0-D3(BJ)": 0.09, "r²SCAN-D4": 0.56, "B2GP-PLYP-D3(BJ)": 0.42, "CCSD(T)": 0.31}, "agreement": "They disagree on its sign, and span 0.66 eV (660% of ωB97M-V's).", "of_which_eV": {"zero-point": -0.05, "spin–orbit": 0.01}, "dissociation_energy_of_VOBr2⁻_into_these_in_ωB97M-V_eV": 3.05}, {"ion pair": "e⁻ + VOBr2 → VOBr⁺ + Br⁻ + e⁻", "eV": {"ωB97M-V": 8.74, "PBE0-D3(BJ)": 8.82, "r²SCAN-D4": 8.88, "B2GP-PLYP-D3(BJ)": 8.83, "CCSD(T)": 8.91}, "agreement": "They agree on its sign, and span 0.17 eV (2% of ωB97M-V's).", "of_which_eV": {"zero-point": -0.03, "spin–orbit": 0.0}}]}], "notes": ["In ωB97M-V the lowest dissociative ionisation here is e⁻ + VOBr2 → VOBr⁺ + Br + 2 e⁻, at 11.97 eV. It's the lowest in the other methods too.", "In ωB97M-V the lowest dissociative attachment here is e⁻ + VOBr2 → VOBr + Br⁻, at -0.10 eV. It's the lowest in the other methods too."]}, "structures": [{"species": "VOBr2", "spin": "doublet", "⟨S²⟩_in_ωB97M-V": 0.76, "in_ωB97X-D3(BJ)": {"parts": [{"part": "V", "count": 1, "Hirshfeld_charge_e": 0.51, "Hirshfeld_spin": 1.07}, {"part": "O", "count": 1, "distances_Å": {"V–O": 1.54}, "Hirshfeld_charge_e": -0.26, "Hirshfeld_spin": -0.08}, {"part": "Br", "count": 2, "distances_Å": {"V–Br": 2.307}, "Hirshfeld_charge_e": -0.13, "Hirshfeld_spin": 0.0}], "angles_degrees": {"Br–V–Br": [125], "Br–V–O": [118]}, "zero_point_energy_eV": 0.138, "harmonic_wavenumbers_cm⁻¹": "58 79 200 283 442 1167", "atoms_Å": "V 0.000 0.000 0.000; O -0.357 0.593 -1.376; Br -1.646 -0.014 1.617; Br 2.141 -0.807 0.293"}}, {"species": "VOBr2⁺", "spin": "singlet", "spins_relaxed": ["singlet", "triplet"], "electronic_energies_of_other_low_spins_over_this_one_eV": {"triplet": {"ωB97M-V": 0.47, "PBE0-D3(BJ)": 0.59, "r²SCAN-D4": 1.04, "B2GP-PLYP-D3(BJ)": 1.54}}, "starts_relaxed": {"by the learned potential": 40, "by DFT": 16}, "in_ωB97X-D3(BJ)": {"parts": [{"part": "V", "count": 1, "Hirshfeld_charge_e": 0.76}, {"part": "O", "count": 1, "distances_Å": {"V–O": 1.515}, "Hirshfeld_charge_e": -0.12}, {"part": "Br", "count": 2, "distances_Å": {"V–Br": 2.206}, "Hirshfeld_charge_e": 0.18}], "angles_degrees": {"Br–V–Br": [111], "Br–V–O": [109]}, "zero_point_energy_eV": 0.162, "harmonic_wavenumbers_cm⁻¹": "92 197 246 380 484 1220", "atoms_Å": "V 0.000 0.000 0.000; O -0.124 1.099 -1.035; Br -1.248 0.514 1.745; Br 2.123 -0.213 0.560"}}, {"species": "VOBr2⁻", "spin": "triplet", "⟨S²⟩_in_ωB97M-V": 2.02, "spins_relaxed": ["singlet", "triplet"], "electronic_energies_of_other_low_spins_over_this_one_eV": {"singlet": {"ωB97M-V": 0.35, "PBE0-D3(BJ)": 0.33, "r²SCAN-D4": 0.21, "B2GP-PLYP-D3(BJ)": 0.35, "note": "This is a mixture of spins (⟨S²⟩ is 0.95 in ωB97M-V), so the pure singlet's gap may differ much. It's probably about twice as large."}}, "starts_relaxed": {"by the learned potential": 24, "by DFT": 15}, "in_ωB97X-D3(BJ)": {"parts": [{"part": "V", "count": 1, "Hirshfeld_charge_e": 0.22, "Hirshfeld_spin": 2.03}, {"part": "O", "count": 1, "distances_Å": {"V–O": 1.588}, "Hirshfeld_charge_e": -0.44, "Hirshfeld_spin": -0.11}, {"part": "Br", "count": 2, "distances_Å": {"V–Br": 2.458}, "Hirshfeld_charge_e": -0.39, "Hirshfeld_spin": 0.04}], "angles_degrees": {"Br–V–Br": [119], "Br–V–O": [120]}, "zero_point_energy_eV": 0.123, "harmonic_wavenumbers_cm⁻¹": "68 139 161 220 330 1061", "atoms_Å": "V 0.000 0.000 0.000; O -0.414 0.423 -1.474; Br -1.649 0.068 1.821; Br 2.294 -0.740 0.485"}}], "notes_on_the_results": {"doubts": ["ωB97M-V is 0.77 eV from CCSD(T) for e⁻ + VOBr2 → VBr2⁻ + O (and over 0.35 eV for the anion's vertical detachment energy, the adiabatic ionisation energy, the vertical ionisation energy and 9 more thresholds), so the main value is unsure.", "CCSD(T) is unsure, since its triples move it by 1.39 eV for e⁻ + VOBr2 → VBr2 + O⁺ + 2 e⁻ (and over 0.6 eV for the adiabatic ionisation energy, the vertical ionisation energy and 7 more thresholds).", "The double hybrid lies 0.62 eV outside the other functionals' range for the vertical ionisation energy. Either side may be wrong, as where one determinant describes a species badly."]}, "run_times": ["ωB97X-D3(BJ) relaxations of a neutral species, with its vibrations, and its single points in four functionals and with spin–orbit coupling, and its ions at that structure, its Hartree–Fock orbitals and its dipole in small fields, in PySCF, 5 runs (1 to 4 atoms): 18 to 1,016 s each on 4 vCPUs (AMD EPYC).", "CCSD(T) in a quadruple-zeta basis, in PySCF, 6 runs (4 atoms): 96 to 588 s each on 16 vCPUs (AMD EPYC, Intel Xeon).", "search over the ions' shapes, conformers and spins, with the learned potential OrbMol-v2, 3 runs (3 to 4 atoms): 19 to 26 s each on 4 vCPUs (AMD EPYC).", "ωB97X-D3(BJ) relaxations of a cation, with its vibrations, and its single points in four functionals and with spin–orbit coupling, in PySCF, 5 runs (1 to 4 atoms): 7 to 1,814 s each on 4 vCPUs (AMD EPYC).", "ωB97X-D3(BJ) relaxations of an anion, with its vibrations, and its single points in four functionals and with spin–orbit coupling, in PySCF, 5 runs (1 to 4 atoms): 10 to 1,880 s each on 4 vCPUs (AMD EPYC).", "CCSD(T) in a quadruple-zeta basis, in PySCF, 9 runs (3 atoms): 170 to 609 s each on 8 vCPUs (AMD EPYC).", "CCSD(T) in a quadruple-zeta basis, in PySCF, 6 runs (1 atoms): 5 to 16 s each on 4 vCPUs (AMD EPYC).", "search over shapes, conformers and spins, with the learned potential OrbMol-v2 (3 atoms): 24 s on 4 vCPUs (AMD EPYC)."]}